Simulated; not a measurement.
{"series": "GaN with 12 Mg on cation sites and 6 X on cation sites, in a cell of 48 formula units, stress-free", "what_changes": "the element X", "about": "These values are gathered from the members' own records, and the series may have further members that aren't given here. A pair of members is compared in the methods that have both. The methods disagree on it if two put it in opposite orders, each by more than any stated margin, and it's otherwise too close to tell if one is within that margin. Signs are counted likewise. A percentage is null where the mean size is within the margin. Agreement between methods doesn't show that they're right.", "quantities": [{"quantity": "the rock salt phase's energy over the wurtzite phase's, in meV per formula unit", "methods_and_checks": ["DFT, from structures that the learned potential PET-MAD proposed. Each semilocal functional has its own relaxations, and any other method is a single point on those of r²SCAN+rVV10. Rock salt's cations are always quasi-random. The nearest checks against measurements follow, for r²SCAN+rVV10. The dopant's share past which rock salt is lower than wurtzite, against where it first appears in films: 33% off on 4 values (mark 25%). This missed our marks. It's 49% against 35 to 40% in AlScN, 37% against 58% in ZnMgO, and 19% against 30% in AlCrN."], "members": [{"member": "Nb", "r²SCAN+rVV10": 386.8, "r²SCAN": 439.8, "PBEsol": 356.7, "LDA": 349.3, "HSE06": 441.6}, {"member": "Ta", "r²SCAN+rVV10": 372.5, "r²SCAN": 426.5, "PBEsol": 346.2, "LDA": 341.2, "HSE06": 424.0}], "agreement": {"margin": 2.0, "all methods": {"on_each_member's_sign": {"agree": 2, "disagree": 0}, "on_each_pair's_order": {"agree": 1, "disagree": 0}}, "r²SCAN against r²SCAN+rVV10": {"on_each_member's_sign": {"agree": 2, "disagree": 0}, "on_each_pair's_order": {"agree": 1, "disagree": 0}, "mean_difference": 53.5, "mean_absolute_difference_as_percent_of_the_mean_size": 14.1, "mean_absolute_difference_in_changes_between_members_as_percent_of_their_mean_size": 7.0}, "PBEsol against r²SCAN+rVV10": {"on_each_member's_sign": {"agree": 2, "disagree": 0}, "on_each_pair's_order": {"agree": 1, "disagree": 0}, "mean_difference": -28.2, "mean_absolute_difference_as_percent_of_the_mean_size": 7.4, "mean_absolute_difference_in_changes_between_members_as_percent_of_their_mean_size": 26.6}, "LDA against r²SCAN+rVV10": {"on_each_member's_sign": {"agree": 2, "disagree": 0}, "on_each_pair's_order": {"agree": 1, "disagree": 0}, "mean_difference": -34.4, "mean_absolute_difference_as_percent_of_the_mean_size": 9.1, "mean_absolute_difference_in_changes_between_members_as_percent_of_their_mean_size": 43.4}, "HSE06 against r²SCAN+rVV10": {"on_each_member's_sign": {"agree": 2, "disagree": 0}, "on_each_pair's_order": {"agree": 1, "disagree": 0}, "mean_difference": 53.2, "mean_absolute_difference_as_percent_of_the_mean_size": 14.0, "mean_absolute_difference_in_changes_between_members_as_percent_of_their_mean_size": 23.1}}}, {"quantity": "the wurtzite phase's gap, in eV", "methods_and_checks": ["DFT, from structures that the learned potential PET-MAD proposed. Each semilocal functional has its own relaxations, and any other method is a single point on those of r²SCAN+rVV10. The gap counts a defect's level. The nearest checks against measurements follow. The HSE06 gap, against AlScN, AlBN, AlYN and ZnMgO films: 12% off on 13 values (mark 10%); the changes are 39% off; 7 of 8 go the right way. This missed our marks."], "members": [{"member": "Nb", "r²SCAN+rVV10": 1.56, "r²SCAN": 1.57, "PBEsol": 1.28, "LDA": 1.23, "HSE06": 2.38}, {"member": "Ta", "r²SCAN+rVV10": 1.95, "r²SCAN": 1.96, "PBEsol": 1.5, "LDA": 1.59, "HSE06": 2.8}], "agreement": {"margin": 0.03, "all methods": {"on_each_member's_sign": {"agree": 2, "disagree": 0}, "on_each_pair's_order": {"agree": 1, "disagree": 0}}, "r²SCAN against r²SCAN+rVV10": {"on_each_member's_sign": {"agree": 2, "disagree": 0}, "on_each_pair's_order": {"agree": 1, "disagree": 0}, "mean_difference": 0.01, "mean_absolute_difference_as_percent_of_the_mean_size": 0.6, "mean_absolute_difference_in_changes_between_members_as_percent_of_their_mean_size": 0.0}, "PBEsol against r²SCAN+rVV10": {"on_each_member's_sign": {"agree": 2, "disagree": 0}, "on_each_pair's_order": {"agree": 1, "disagree": 0}, "mean_difference": -0.365, "mean_absolute_difference_as_percent_of_the_mean_size": 20.8, "mean_absolute_difference_in_changes_between_members_as_percent_of_their_mean_size": 43.6}, "LDA against r²SCAN+rVV10": {"on_each_member's_sign": {"agree": 2, "disagree": 0}, "on_each_pair's_order": {"agree": 1, "disagree": 0}, "mean_difference": -0.345, "mean_absolute_difference_as_percent_of_the_mean_size": 19.7, "mean_absolute_difference_in_changes_between_members_as_percent_of_their_mean_size": 7.7}, "HSE06 against r²SCAN+rVV10": {"on_each_member's_sign": {"agree": 2, "disagree": 0}, "on_each_pair's_order": {"agree": 1, "disagree": 0}, "mean_difference": 0.835, "mean_absolute_difference_as_percent_of_the_mean_size": 47.6, "mean_absolute_difference_in_changes_between_members_as_percent_of_their_mean_size": 7.7}}}, {"quantity": "the barrier to uniform reversal by the layered hexagonal structure, in meV per formula unit", "methods_and_checks": ["DFT, from structures that the learned potential PET-MAD proposed. Each semilocal functional has its own relaxations, and any other method is a single point on those of r²SCAN+rVV10. A barrier is its top over the starting state, so it leaves out the larger climb from any lower structure on the way. Barriers have no measured values. The nearest checks against measurements follow, for r²SCAN+rVV10. The steepest slope of a uniform reversal's energy against its polarisation, in stress-free cells, against alloy films' coercive fields: 4.0 times as large on 9 values (mark 50%). This missed our marks. In clamped AlScN it's 6 times. Films switch by nuclei and moving walls. That slope's relative changes, against those of coercive fields: the changes are 39% off; 12 of 14 go the right way. This met our marks."], "members": [{"member": "Nb", "r²SCAN+rVV10": 206.4, "r²SCAN": 218.0, "PBEsol": 190.6, "LDA": 189.5, "HSE06": 215.5}, {"member": "Ta", "r²SCAN+rVV10": 209.9, "r²SCAN": 222.2, "PBEsol": 195.4, "LDA": 195.3, "HSE06": 218.2}], "agreement": {"margin": 2.0, "all methods": {"on_each_member's_sign": {"agree": 2, "disagree": 0}, "on_each_pair's_order": {"agree": 1, "disagree": 0}}, "r²SCAN against r²SCAN+rVV10": {"on_each_member's_sign": {"agree": 2, "disagree": 0}, "on_each_pair's_order": {"agree": 1, "disagree": 0}, "mean_difference": 11.9, "mean_absolute_difference_as_percent_of_the_mean_size": 5.7, "mean_absolute_difference_in_changes_between_members_as_percent_of_their_mean_size": 20.0}, "PBEsol against r²SCAN+rVV10": {"on_each_member's_sign": {"agree": 2, "disagree": 0}, "on_each_pair's_order": {"agree": 1, "disagree": 0}, "mean_difference": -15.2, "mean_absolute_difference_as_percent_of_the_mean_size": 7.3, "mean_absolute_difference_in_changes_between_members_as_percent_of_their_mean_size": 37.1}, "LDA against r²SCAN+rVV10": {"on_each_member's_sign": {"agree": 2, "disagree": 0}, "on_each_pair's_order": {"agree": 1, "disagree": 0}, "mean_difference": -15.8, "mean_absolute_difference_as_percent_of_the_mean_size": 7.6, "mean_absolute_difference_in_changes_between_members_as_percent_of_their_mean_size": 65.7}, "HSE06 against r²SCAN+rVV10": {"on_each_member's_sign": {"agree": 2, "disagree": 0}, "on_each_pair's_order": {"agree": 1, "disagree": 0}, "mean_difference": 8.7, "mean_absolute_difference_as_percent_of_the_mean_size": 4.2, "mean_absolute_difference_in_changes_between_members_as_percent_of_their_mean_size": 22.9}}}, {"quantity": "the barrier on the lowest free path found, in meV per formula unit", "methods_and_checks": ["DFT, from structures that the learned potential PET-MAD proposed. Each semilocal functional has its own relaxations, and any other method is a single point on those of r²SCAN+rVV10. A barrier is its top over the starting state, so it leaves out the larger climb from any lower structure on the way. On a free path the rows of atoms needn't reverse in step, so its barrier depends on the cell's size. The main method is r²SCAN+rVV10. The other methods have only the saddle that is highest in the main one. Barriers have no measured values. The nearest checks against measurements follow, for r²SCAN+rVV10. The steepest slope of a uniform reversal's energy against its polarisation, in stress-free cells, against alloy films' coercive fields: 4.0 times as large on 9 values (mark 50%). This missed our marks. In clamped AlScN it's 6 times. Films switch by nuclei and moving walls. That slope's relative changes, against those of coercive fields: the changes are 39% off; 12 of 14 go the right way. This met our marks."], "members": [{"member": "Nb", "r²SCAN+rVV10": 78.7, "r²SCAN": 74.2, "PBEsol": 73.5, "LDA": 78.2, "HSE06": 71.1}, {"member": "Ta", "r²SCAN+rVV10": 79.1, "r²SCAN": 74.5, "PBEsol": 73.9, "LDA": 78.8, "HSE06": 71.1}], "agreement": {"margin": 2.0, "all methods": {"on_each_member's_sign": {"agree": 2, "disagree": 0}, "on_each_pair's_order": {"agree": 0, "disagree": 0, "too_close_to_tell": 1}}, "r²SCAN against r²SCAN+rVV10": {"on_each_member's_sign": {"agree": 2, "disagree": 0}, "on_each_pair's_order": {"agree": 0, "disagree": 0, "too_close_to_tell": 1}, "mean_difference": -4.55, "mean_absolute_difference_as_percent_of_the_mean_size": 5.8, "mean_absolute_difference_in_changes_between_members_as_percent_of_their_mean_size": null}, "PBEsol against r²SCAN+rVV10": {"on_each_member's_sign": {"agree": 2, "disagree": 0}, "on_each_pair's_order": {"agree": 0, "disagree": 0, "too_close_to_tell": 1}, "mean_difference": -5.2, "mean_absolute_difference_as_percent_of_the_mean_size": 6.6, "mean_absolute_difference_in_changes_between_members_as_percent_of_their_mean_size": null}, "LDA against r²SCAN+rVV10": {"on_each_member's_sign": {"agree": 2, "disagree": 0}, "on_each_pair's_order": {"agree": 0, "disagree": 0, "too_close_to_tell": 1}, "mean_difference": -0.4, "mean_absolute_difference_as_percent_of_the_mean_size": 0.5, "mean_absolute_difference_in_changes_between_members_as_percent_of_their_mean_size": null}, "HSE06 against r²SCAN+rVV10": {"on_each_member's_sign": {"agree": 2, "disagree": 0}, "on_each_pair's_order": {"agree": 0, "disagree": 0, "too_close_to_tell": 1}, "mean_difference": -7.8, "mean_absolute_difference_as_percent_of_the_mean_size": 9.9, "mean_absolute_difference_in_changes_between_members_as_percent_of_their_mean_size": null}}}, {"quantity": "the polarisation that reverses by the layered hexagonal structure, in μC/cm²", "methods_and_checks": ["DFT, from structures that the learned potential PET-MAD proposed. Each semilocal functional has its own relaxations, and any other method is a single point on those of r²SCAN+rVV10. The nearest checks against measurements follow, for r²SCAN+rVV10. The polarisation, against the remanent one of AlScN, AlBN, AlYN, AlGdN, GaScN and ZnMgO films: 7% off on 15 values (mark 10%); the changes are 37% off; 6 of 6 go the right way. This met our marks."], "members": [{"member": "Nb", "r²SCAN+rVV10": 125.1, "r²SCAN": 124.8, "PBEsol": 124.8, "LDA": 127.0}, {"member": "Ta", "r²SCAN+rVV10": 125.5, "r²SCAN": 125.1, "PBEsol": 125.1, "LDA": 127.3}], "agreement": {"margin": 0.3, "all methods": {"on_each_member's_sign": {"agree": 2, "disagree": 0}, "on_each_pair's_order": {"agree": 0, "disagree": 0, "too_close_to_tell": 1}}, "r²SCAN against r²SCAN+rVV10": {"on_each_member's_sign": {"agree": 2, "disagree": 0}, "on_each_pair's_order": {"agree": 0, "disagree": 0, "too_close_to_tell": 1}, "mean_difference": -0.35, "mean_absolute_difference_as_percent_of_the_mean_size": 0.3, "mean_absolute_difference_in_changes_between_members_as_percent_of_their_mean_size": 25.0}, "PBEsol against r²SCAN+rVV10": {"on_each_member's_sign": {"agree": 2, "disagree": 0}, "on_each_pair's_order": {"agree": 0, "disagree": 0, "too_close_to_tell": 1}, "mean_difference": -0.35, "mean_absolute_difference_as_percent_of_the_mean_size": 0.3, "mean_absolute_difference_in_changes_between_members_as_percent_of_their_mean_size": 25.0}, "LDA against r²SCAN+rVV10": {"on_each_member's_sign": {"agree": 2, "disagree": 0}, "on_each_pair's_order": {"agree": 0, "disagree": 0, "too_close_to_tell": 1}, "mean_difference": 1.85, "mean_absolute_difference_as_percent_of_the_mean_size": 1.5, "mean_absolute_difference_in_changes_between_members_as_percent_of_their_mean_size": 25.0}}}]}